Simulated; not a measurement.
{"formula": "Ag2PuCl6", "space_group": "Pnnm", "property": "magnetic ordering temperature, exchange couplings and magnons", "method": {"name": "r²SCAN+U (U = 1 eV on Pu) fit to collinear orders' energies, with a classical Monte Carlo", "program": "The DFT code and UppASD 6.0.2", "known_error": "Our tests had too few crystals with such spins to give its error."}, "notes": ["These values belong to the calculated collinear order, which may well not be the real one, and another order would have others.", "The couplings are from the energies of collinear orders, with the relaxed crystal held. 11 runs were made, in cells of up to 36 atoms. The k-meshes have 24 to 48 points.", "The Curie–Weiss temperature is much rougher than an ordering temperature, and can have the wrong sign where couplings compete.", "With the same couplings, quantum spins S would have mean-field and Curie–Weiss temperatures (S + 1)/S times as large as these classical ones.", "With a U the couplings and magnons may still be too strong. Classical spins order too low, which can hide that in the temperature.", "The remaining notes are on the crystal's structure and ground state.", "r²SCAN+U can choose the wrong magnetic order, or give one to a crystal that really has none."], "caution": "The crystal's structure or ground state is in some doubt; see the notes after the results.", "values": {"curie_temperature_K": null}, "structure": {"cell": {"a": 6.23, "b": 6.815, "c": 11.413}, "sites": [["Ag", "4e", 0, 0, 0.1763], ["Pu", "2c", 0, 0.5, 0], ["Cl", "4g", 0.2342, 0.1792, 0], ["Cl", "8h", 0.244, 0.6659, 0.16]], "relaxed_in": "r²SCAN+U (U = 1 eV on Pu)", "starting_structure": "a calculated one from the Alexandria database"}, "ground_state": {"method": "r²SCAN+U", "program": "dft", "energy_above_hull_meV_per_atom": 4, "magnetic_order": "ferromagnetic", "kind_of_order_is_decided_in_this_method": false}, "notes_on_the_results": {"notes": ["Because of the f moments of Pu, none of the figures below is given as a value.", "They are fitted to E = −Σ J e·e over pairs of unit vectors, so a positive J favours parallel spins. There are 4 couplings, out to 9.2 Å, which take in those of longer bonds. The fit has no separate term for one bond within that reach, at 9.23 Å, so its coupling is either missing or taken in by others. The fit misses the energies by 0.00 meV per spin, where those energies span 1.8 meV per spin. The spins are Pu 4.0 μB, by the orders' net moments. Spin–orbit coupling is left out, and the functional describes the f moments of Pu badly, so what follows may be far from the truth.", "The chief couplings in meV, each with the first atom's number of such neighbours: Pu–Pu −0.18 (2 at 6.23 Å), +0.15 (2 at 6.82 Å), +0.22 (8 at 7.34 Å), 0.00 (2 at 9.23 Å).", "All of one atom's couplings add up to: Pu +1.73 meV.", "In the model this order is stable against every small turn, so no spiral, canting or other order lies lower.", "In a classical Monte Carlo (UppASD) it orders at 4.8 K, against 6.7 K in mean field. The Curie–Weiss temperature is +6.7 K for these classical spins.", "Magnons, by UppASD's linear spin-wave theory without anisotropy: their band is 1.8 meV wide, and the stiffness D of ħω = Dq² is 5.0 meV Å², the geometric mean of three principal values that run from 0.97 to 14. That is an exchange stiffness A of 0.03 pJ/m.", "The remaining notes are on the crystal's structure and ground state.", "The crystal's relaxation moved far from the starting structure.", "The crystal's relaxation began in space group P2_1/c with 18 atoms in the primitive cell, and ended within 0.03 Å of the higher symmetry of space group Pnnm.", "The ground state's moments on plutonium are the spins alone, without the orbital moments that spin–orbit coupling brings. The real moments on plutonium, and their order, may be quite different, or they may vanish.", "The magnetic order is undecided, since the lowest states are too close to rank with confidence."]}, "run_times": {"this_property": ["r²SCAN+U single point, 11 runs (spin-polarised): from 59 s (18 atoms, 48 k-points) to 4.6 min (36 atoms, 24 k-points) on 16 vCPUs (Intel Xeon), summing to 31 min.", "UppASD, classical Heisenberg Monte Carlo temperature scan with the model's ground state and spin waves (2 spins and 14 couplings per cell, supercells of some thousands of spins): 21 s on 16 vCPUs (AMD EPYC).", "Together these used 8.4 vCPU-hours."]}}